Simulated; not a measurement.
{"formula": "V2Ru3Ge", "space_group": "Cmmm", "property": "Mössbauer parameters", "of": {"nucleus": "99Ru"}, "method": {"name": "r²SCAN", "program": "dft", "known_error": "In our tests its isomer shifts missed 11 measured ones by 0.06 mm/s on average, of a range of 1.9."}, "notes": ["The parameters are for atoms at rest. Velocities are for the γ ray of 89.4 keV. The coupling is eQVzz, for the excited level's tabulated quadrupole moment Q of +231 mb (Stone, IAEA, INDC(NDS)-0833, 2021). A site's number counts its element's sites in the structure's order.", "The hyperfine field rests on the calculated magnetic order, leaves out its orbital and dipolar parts, which can be as large, and isn't given as a value. In our tests on two oxides, with parallel spins, it was 0.9 and 2.9 times the measured one.", "The isomer shift is against Ru metal, from the density at the nucleus by a straight line that is fitted to the measured shifts of 11 sites. Four of those are complex ions, which we calculated in salts of our own choice. We haven't compared this nucleus's calculated couplings with measured ones.", "The gradients are those of the magnetic state, whose order, uneven filling of the orbitals or slight distortion can give a site a gradient or an asymmetry that the structure's symmetry forbids.", "The remaining notes are on the crystal's structure and ground state.", "r²SCAN can give a metal moments that are too large, or that the real one lacks, and can choose the wrong order."], "caution": "The crystal's structure or ground state is in some doubt; see the notes after the results.", "structure": {"cell": {"a": 4.213, "b": 12.675, "c": 6.031}, "sites": [["V", "2a", 0, 0, 0], ["V", "2d", 0, 0, 0.5], ["V", "4i", 0, 0.3326, 0], ["Ru", "4l", 0, 0.5, 0.2482], ["Ru", "8n", 0, 0.1679, 0.2541], ["Ge", "4j", 0, 0.3393, 0.5]], "relaxed_in": "r²SCAN", "starting_structure": "a calculated one from the Alexandria database"}, "values": {"sites": {"Ru1": {"isomer_shift_mm_per_s": -0.15, "quadrupole_coupling_mm_per_s": 0.1, "Vzz_1e21_V_per_m2": 1.34, "asymmetry": 0.38, "Vzz_axis": "along c", "contact_hyperfine_field_T": null}, "Ru2": {"isomer_shift_mm_per_s": -0.24, "quadrupole_coupling_mm_per_s": 0.02, "Vzz_1e21_V_per_m2": 0.31, "asymmetry": 0.12, "Vzz_axis": "at 84° to its shortest bond (to Ge)", "contact_hyperfine_field_T": null}}, "mean_isomer_shift_mm_per_s": -0.21}, "ground_state": {"method": "r²SCAN", "program": "dft", "energy_above_hull_meV_per_atom": 32, "magnetic_order": "ferrimagnetic", "kind_of_order_is_decided_in_this_method": false}, "notes_on_the_results": {"notes": ["At Ru1 the calculation gives a contact hyperfine field of +3.4 T, counted as positive along the crystal's net spin moment.", "At Ru2 the calculation gives a contact hyperfine field of +0.6 T, counted as positive along the crystal's net spin moment.", "By Löwdin's projections, Ru1's d orbitals hold 7.43 electrons, and dxy + dx²−y² − (dxz + dyz)/2 − dz² is +0.02, with z along the axis of Vzz; Ru2's d orbitals hold 7.44 electrons, and dxy + dx²−y² − (dxz + dyz)/2 − dz² is +0.01, with z along the axis of Vzz. These counts move charge from anions to cations, so they compare only between sites with like neighbours, and to about 0.03 electron. A positive imbalance makes Vzz more positive, but uneven p orbitals, which aren't counted, often outweigh it.", "The remaining notes are on the crystal's structure and ground state.", "The magnetic order is undecided, since the lowest states are too close to rank with confidence."]}, "run_times": {"this_property": ["r²SCAN single point with electric field gradients, 2 runs (12 atoms, spin-polarised): 42 s (540 k-points) and 71 s (1,152 k-points) on 16 vCPUs (AMD EPYC).", "r²SCAN single point (12 atoms, 540 k-points, spin-polarised): 41 s on 16 vCPUs (AMD EPYC).", "Together these used 41 vCPU-minutes."]}}